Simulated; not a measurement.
{"formula": "SrMgZnSn2", "space_group": "I-4m2", "property": "Mössbauer parameters", "of": {"nucleus": "119Sn"}, "method": {"name": "r²SCAN", "program": "dft", "known_error": "In our tests its isomer shifts missed 27 measured ones by 0.12 mm/s on average, and its splittings were typically a quarter off, and too large for tin(II)."}, "notes": ["The parameters are for atoms at rest. Velocities are for the γ ray of 23.87 keV. The splitting has the sign of eQVzz, for the excited level's tabulated quadrupole moment Q of −132 mb (Stone, IAEA, INDC(NDS)-0833, 2021).", "The isomer shift is against CaSnO₃ or SnO₂, from the density at the nucleus by a straight line that is fitted to the measured shifts of 27 sites. How well it ranks similar crystals hasn't been tested.", "Spin–orbit coupling is left out, which can move the gradients at and beside Sn. In our tests it moved some heavy elements' by next to nothing, and Bi's in Bi₂Se₃ by over half."], "structure": {"cell": {"a": 4.683, "c": 12.017}, "sites": [["Sr", "2a", 0, 0, 0], ["Mg", "2c", 0, 0.5, 0.25], ["Zn", "2d", 0, 0.5, 0.75], ["Sn", "4e", 0, 0, 0.3806]], "relaxed_in": "r²SCAN", "starting_structure": "a calculated one from the Alexandria database"}, "values": {"sites": {"Sn": {"isomer_shift_mm_per_s": 1.9, "quadrupole_splitting_mm_per_s": 1.54, "Vzz_1e21_V_per_m2": -17.0, "asymmetry": 0.77, "Vzz_axis": "at right angles to c"}}}, "ground_state": {"method": "r²SCAN", "program": "dft", "energy_above_hull_meV_per_atom": 56, "magnetic_order": "none"}, "notes_on_the_results": {"notes": ["By Löwdin's projections, Sn's valence shell holds 1.51 s and 3.63 p electrons, of which the p orbital along the axis of Vzz holds 1.37 electrons, and the two across it 1.13 each on average. These counts move charge from anions to cations, so they compare only between sites with like neighbours, and to about 0.03 electron. In our tests such counts followed large changes of a gradient, but not always those of about 10%. In a few test crystals an s electron was worth about +3.6 mm/s of shift, and a p electron −0.4.", "The remaining notes are on the crystal's structure and ground state.", "The crystal lies 56 meV per atom above another structure of this formula, one from OQMD in space group P4/nmm."]}, "run_times": {"this_property": ["r²SCAN single point with electric field gradients, 2 runs (5 atoms): 35 s (1,600 k-points) and 53 s (3,087 k-points) on 4 vCPUs (Intel Xeon).", "r²SCAN single point (5 atoms, 800 k-points): 29 s on 4 vCPUs (Intel Xeon).", "Together these used 7.8 vCPU-minutes."]}}